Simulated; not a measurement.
{"property": "how strain changes a hop's barrier", "host": "silicon", "formula": "Si", "defect": "an interstitial Cl", "symbol": "Cl_i", "method": "Plane-wave PAW DFT, in a supercell of 256 sites with one k-point away from Γ, Gaussian smearing of 0.01 eV and no symmetry, at 0 K and without vibrations, dispersion or spin–orbit coupling. The starts are the lowest form and the highest saddle of the lowest path for long-range travel that a search with elastic bands had found in r²SCAN, without strain and with an older build. r²SCAN relaxed the atoms to 0.005 eV/Å without strain, and to 0.01 at each strain of the series. The saddle, to twice those forces, came from a minimum-mode search that tested its curvature and order once but not its ends, and was mostly followed by relaxations across that mode and our own Newton steps along it. HSE06, PBEsol and DD-r²SCAN each moved the atoms again, without strain. Each method has its own lattice and elastic constants, and its cutoff's middle is 450 eV in r²SCAN, 390 eV in HSE06, 390 eV in PBEsol and 450 eV in DD-r²SCAN. DD-r²SCAN is a dielectric-dependent global hybrid on r²SCAN, whose 8.5% of exact exchange is the inverse of r²SCAN's optical permittivity. Each relaxed cell was searched for lower electronic states. A strained one starts from the unstrained structure and magnetic order, so another form may come lower under strain. Dipoles come from the stress less the perfect supercell's, averaged over the defect's own symmetry. Charged formation energies have Kumagai and Oba's correction, with r²SCAN's static permittivity and its slope in the strain. Their dipoles take the band edge's own slope, in place of the program's estimated offset. A barrier is a plain difference of energies.", "known_error": "This kind missed its check against measurements. The main methods missed five measured migration volumes, all small, by 93% of their mean size on average. Only one was in a host with a gap, germanium, where r²SCAN has the right sign but over twice the size. No saddle's anisotropy was checked. A migration volume can depend on the supercell's size, mostly in oxides and Ge. In r²SCAN a larger supercell changed 13 of 77 migration volumes by over 10% and 0.5 Å³, with a median of 19% among those. Ten of them were among the 32 in oxides, and two among the five in Ge.", "definitions": "Strain and stress are positive in tension. The conventional cell's a lies along x and its b in the plane of x and y, and tensors are listed as xx, yy, zz, yz, xz and xy. The elastic dipole is minus the formation energy's slope in the strain, with the atoms' chemical potentials fixed. The relaxation volume is that energy's slope in the pressure, where 1 Å³ is 6.24 meV/GPa. It's the crystal's change of volume at a fixed number of sites. An atom's listed neighbours are only its nearest, and may leave out bonds that are over about a tenth longer. A charged defect's values depend on where its electrons go, and have the Fermi level tied to the valence band's top unless they name the conduction band. Where a strain splits either edge, dipoles and slopes take its mean. The barrier is the saddle's energy over the lowest form's, which needn't lie beside it, and leaves out the defect's formation. The migration dipole is the saddle's less the mean over the lowest form's orientations, and a positive migration volume means that pressure raises the barrier. Under biaxial strain the crystal is a film on the named plane with a free face, and under uniaxial stress a bar along the named direction with free sides, both by linear elasticity. Slopes are for the printed orientation under each equivalent plane or direction. The series takes at each sign the one that lowers the energy most, as if the defect could turn, and does so for the form and the saddle separately, so it gives the easiest copy of this hop, which needn't be enough for long-range travel. The barrier's slopes hold only while a strain splits the lowest form's orientations by less than kT.", "notes": ["This charge needn't be the stable one at a given Fermi level.", "PBEsol has no value for the saddle, since an atom moved 0.93 Å from r²SCAN's structure.", "In r²SCAN the search for lower electronic states lowered the saddle by 0.14 eV, and the values are for that lower state."], "host_crystal": {"space_group": "Fd-3m", "a_b_c_Å": {"r²SCAN": [5.444, 5.444, 5.444], "HSE06": [5.439, 5.439, 5.439], "PBEsol": [5.432, 5.432, 5.432], "DD-r²SCAN": [5.438, 5.438, 5.438]}, "volume_per_atom_Å3": {"r²SCAN": 20.17, "HSE06": 20.11, "PBEsol": 20.04, "DD-r²SCAN": 20.1}, "bulk_modulus_GPa": {"r²SCAN": 97, "HSE06": 98, "PBEsol": 94, "DD-r²SCAN": 99}, "elastic_constants_in_r²SCAN_GPa": {"C11": 168, "C12": 61, "C44": 81}, "band_gap_eV": {"r²SCAN": 0.77, "HSE06": 1.14, "PBEsol": 0.47, "DD-r²SCAN": 1.13}, "gap_under_pressure_meV_per_GPa": {"r²SCAN": -17.7, "HSE06": -17.8, "PBEsol": -18.8, "DD-r²SCAN": -17.0}}, "lowest_form": {"charge": 1, "net_spin_μB": 0, "structure_in_r²SCAN": {"point_group_within_0.04_Å": "2", "in_words": "One Cl lies between the sites, with 2 Si at 2.14 Å. One Si has 1 Cl at 2.14 Å and 3 Si at 2.31 to 2.37 Å, and lies 0.80 Å from a site of Si, which in the perfect crystal has 4 neighbours at a mean 2.36 Å. The host's other largest moves are Si by 0.80 Å, Si by 0.32 Å and Si by 0.32 Å.", "nearest_atoms_Å": ["Si 0.28 0.58 0.86", "Cl -0.28 -0.58 -0.86", "Si -1.99 -1.73 -1.42", "Si -1.56 1.57 1.84", "Si 1.33 -1.23 1.90", "Si 1.42 1.69 -0.90", "Si -0.23 -2.85 -2.56"]}, "elastic_dipole_eV": {"r²SCAN": [12.8, 12.7, 12.8, 7.4, 6.4, 7.4], "HSE06": [12.6, 12.5, 12.6, 7.2, 6.3, 7.2], "PBEsol": [11.3, 11.1, 11.3, 6.4, 5.5, 6.4], "DD-r²SCAN": [12.9, 12.9, 12.9, 7.5, 6.5, 7.5]}, "relaxation_volume_Å3": {"r²SCAN": 21.1, "HSE06": 20.5, "PBEsol": 19.3, "DD-r²SCAN": 20.9}, "relaxation_volume_with_the_Fermi_level_at_the_conduction_band_Å3": {"r²SCAN": 18.3, "HSE06": 17.7, "PBEsol": 16.2, "DD-r²SCAN": 18.2}}, "saddle": {"charge": 1, "net_spin_μB": 0, "structure_in_r²SCAN": {"point_group_within_0.04_Å": "m", "in_words": "One Cl lies between the sites, with 1 Si at 2.12 Å and 1 Si at 2.28 Å. One Si has 1 Cl at 2.12 Å and 2 Si at 2.27 Å, and lies 0.87 Å from a site of Si, which in the perfect crystal has 4 neighbours at a mean 2.36 Å. The host's other largest moves are Si by 0.66 Å and Si by 0.50 Å. The largest moments, in μB, are -0.42 on Si and 0.33 on Si.", "nearest_atoms_Å": ["Si -0.01 1.06 -0.01", "Cl 0.01 -1.06 0.01", "Si -1.32 1.80 1.69", "Si 1.69 1.80 -1.32", "Si -1.56 -1.55 -1.56", "Si 1.84 -1.36 1.84"]}, "elastic_dipole_eV": {"r²SCAN": [12.2, 18.8, 12.2, 2.5, 3.1, 2.5], "HSE06": [12.1, 18.4, 12.1, 3.0, 3.0, 3.0], "DD-r²SCAN": [12.5, 19.1, 12.5, 2.7, 3.3, 2.7]}, "relaxation_volume_Å3": {"r²SCAN": 23.8, "HSE06": 23.2, "DD-r²SCAN": 23.8}, "relaxation_volume_with_the_Fermi_level_at_the_conduction_band_Å3": {"r²SCAN": 21.0, "HSE06": 20.4, "DD-r²SCAN": 21.1}}, "hop": {"largest_moves_between_its_ends": "Cl by (0.2, 0.0, 1.4) Å and Si by (-0.9, 0.0, -0.9) Å", "barrier_eV": {"r²SCAN": 1.85, "HSE06": 2.01, "DD-r²SCAN": 1.9}, "migration_dipole_eV": {"r²SCAN": [-0.6, 6.0, -0.6, 2.5, 3.1, 2.5], "HSE06": [-0.4, 5.8, -0.4, 3.0, 3.0, 3.0], "DD-r²SCAN": [-0.5, 6.2, -0.5, 2.7, 3.3, 2.7]}, "migration_volume_Å3": {"r²SCAN": 2.7, "HSE06": 2.7, "DD-r²SCAN": 2.8}, "slopes_of_the_barrier": {"meV_per_%_of_biaxial_strain": {"(0 0 1), (1 0 0)": {"r²SCAN": -59, "HSE06": -57, "DD-r²SCAN": -61}, "(0 1 0)": {"r²SCAN": 56, "HSE06": 52, "DD-r²SCAN": 54}}, "meV_per_%_of_strain_under_uniaxial_stress": {"[1 1 0], [0 1 1]": {"r²SCAN": -54, "HSE06": -59, "DD-r²SCAN": -57}, "[1 -1 0], [0 1 -1]": {"r²SCAN": -1, "HSE06": 6, "DD-r²SCAN": 0}, "[1 0 -1]": {"r²SCAN": 60, "HSE06": 56, "DD-r²SCAN": 60}, "[1 0 1]": {"r²SCAN": -7, "HSE06": -8, "DD-r²SCAN": -10}}}, "classical_rates_with_an_assumed_prefactor_of_1e13_per_s": {"at_400_°C": {"log10_of_hops_per_s": {"r²SCAN": -0.8, "HSE06": -2.0, "DD-r²SCAN": -1.2}, "factor_at_1_GPa_of_pressure": {"r²SCAN": 0.75, "HSE06": 0.75, "DD-r²SCAN": 0.74}, "range_of_the_methods_in_decades": 1.2}, "at_1000_°C": {"log10_of_hops_per_s": {"r²SCAN": 5.7, "HSE06": 5.1, "DD-r²SCAN": 5.5}, "factor_at_1_GPa_of_pressure": {"r²SCAN": 0.86, "HSE06": 0.86, "DD-r²SCAN": 0.85}, "range_of_the_methods_in_decades": 0.6}}}, "agreement_of_the_methods": "Each of the defect's volumes and slopes has 3 to 4 methods. Of the 10 that aren't close to zero, they agree on every sign, and their range is a median 7% of the largest size.", "series_in_r²SCAN": {"hydrostatic_pressure": {"volume_change_%": [-1.5, 0.0, 1.5], "pressure_GPa": [1.5, 0.0, -1.4], "lowest_form": {"mean_distance_from_Cl_to_its_2_nearest_Si_Å": [2.138, 2.142, 2.146]}, "saddle": {"mean_distance_from_Cl_to_its_2_nearest_Si_Å": [2.196, 2.199, 2.201]}, "barrier_eV": [1.872, 1.848, 1.823]}, "biaxial_strain_on_(0 0 1)_unless_another_is_named": {"strain_%": [-2.0, -1.0, 0.0, 1.0, 2.0], "stress_GPa": [-3.91, -1.9, 0.0, 1.78, 3.46], "volume_change_per_unit_strain": 1.27, "lowest_form": {"plane": ["(0 0 1)", "(0 0 1)", null, "(0 1 0)", "(0 1 0)"], "mean_distance_from_Cl_to_its_2_nearest_Si_Å": [2.136, 2.139, 2.142, 2.146, 2.151]}, "saddle": {"plane": ["(0 1 0)", "(0 1 0)", null, "(0 0 1)", "(0 0 1)"], "mean_distance_from_Cl_to_its_2_nearest_Si_Å": [2.204, 2.2, 2.199, 2.204, 2.207]}, "barrier_eV": [1.717, 1.788, 1.848, 1.786, 1.716]}, "uniaxial_stress_along_[1 1 0]_unless_another_is_named": {"strain_%": [-1.0, 0.0, 1.0], "stress_GPa": [-1.76, 0.0, 1.69], "volume_change_per_unit_strain": 0.59, "lowest_form": {"direction": ["[1 -1 0]", null, "[1 1 0]"], "mean_distance_from_Cl_to_its_2_nearest_Si_Å": [2.142, 2.142, 2.145]}, "saddle": {"direction": ["[1 0 -1]", null, "[1 1 0]"], "mean_distance_from_Cl_to_its_2_nearest_Si_Å": [2.199, 2.199, 2.198]}, "barrier_eV": [1.867, 1.848, 1.869]}}, "run_times": ["r²SCAN relaxation and search for lower states of the perfect supercell, in the DFT code (256 atoms): 158 s on 16 vCPUs (AMD EPYC).", "r²SCAN relaxation and search for lower states, in the DFT code (257 atoms): 171 s on 16 vCPUs (AMD EPYC).", "r²SCAN relaxations and searches for lower states under strain of the perfect supercell, in the DFT code, 6 runs (256 atoms): 170 to 340 s each on 16 vCPUs (AMD EPYC).", "r²SCAN relaxations and searches for lower states under strain, in the DFT code (257 atoms): 808 s on 16 vCPUs (AMD EPYC).", "r²SCAN saddle search and search for lower states, in the DFT code (257 atoms): 2,005 s on 16 vCPUs (AMD EPYC).", "r²SCAN saddle searches and searches for lower states under strain, in the DFT code (257 atoms): 1,671 s on 16 vCPUs (AMD EPYC).", "HSE06 relaxation and search for lower states of the perfect supercell, in the DFT code (256 atoms): 30 s on one H200.", "HSE06 relaxation and search for lower states, in the DFT code (257 atoms): 39 s on one H200.", "HSE06 saddle search and search for lower states, in the DFT code (257 atoms): 64 s on one H200.", "PBEsol relaxation and search for lower states of the perfect supercell, in the DFT code (256 atoms): 60 s on 16 vCPUs (AMD EPYC).", "PBEsol relaxation and search for lower states, in the DFT code (257 atoms): 102 s on 16 vCPUs (AMD EPYC).", "PBEsol saddle search and search for lower states, in the DFT code (257 atoms): 1,047 s on 16 vCPUs (AMD EPYC).", "DD-r²SCAN relaxation and search for lower states of the perfect supercell, in the DFT code (256 atoms): 47 s on one H200.", "DD-r²SCAN relaxation and search for lower states, in the DFT code (257 atoms): 52 s on one H100.", "DD-r²SCAN saddle search and search for lower states, in the DFT code (257 atoms): 65 s on one H200."]}